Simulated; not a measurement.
{"formula": "BaZnGaAl2", "space_group": "I4mm", "property": "optical response and colour of a metal", "method": {"name": "r²SCAN", "program": "dft", "known_error": "In our tests on 21 metals, its reflectance near 633 nm missed the measured one by 4 percentage points in the median, but by 19 to 28 in copper, TiN and AuAl₂, and in an earlier test by 38 in VN."}, "notes": ["The spectrum is that of independent particles, without local fields or spin–orbit coupling. The free electrons' damping isn't calculated, but taken as 0.1 eV. The transitions between bands are smeared by 0.1 eV, and their lifetimes, which would smooth peaks and dips, are left out.", "A reflectance is a flat surface's at normal incidence, and the colour is that of its mirror reflection in daylight. They and ε are means over polarisations. The film is free-standing and has that mean ε, and the sunlight is AM1.5G. The sphere is far smaller than the wavelength, and a value for a range is a mean over photon energy. The dip is the lowest clear local minimum from 390 to 750 nm, and its place is only rough.", "The lowest plasmon is taken as the first energy at which ε₁ rises through zero with an ε₂ under 2, or under 5 if that zero is sharp. The strongest peak of energy loss can lie far higher. Over 8 eV ε₁ often grazes zero, so the plasmon can be many eV wide, and another zero could have counted. Its energy hasn't been tested against measurement."], "values": {"unscreened_plasma_energy_of_free_electrons_eV": 4.57, "least_unscreened_plasma_energy_over_polarisations_eV": 3.06, "polarisation_of_plasmon_and_onset": "across c", "lowest_plasmon_eV": 11.8, "interband_onset_eV": null, "reflectance_percent": {"450 nm": 56, "550 nm": 58, "633 nm": 55, "650 nm": 54}, "permittivity_at_633_nm": {"ε1": 6.1, "ε2": 27}, "dip_in_reflectance": {"wavelength_nm": 460, "reflectance_percent": 56}, "interband_ε2": {"0.5 eV": 40, "0.75 eV": 27, "1 eV": 20, "1.25 eV": 19, "1.5 eV": 20, "2 eV": 27, "3 eV": 18, "5 eV": 5.7}, "colour_CIELAB": {"L*": 81, "a*": -3, "b*": 1, "C*": 3}, "sunlight_absorbed_by_an_opaque_piece_percent": 42, "daylight_through_a_10_nm_film_percent": 17, "width_of_hyperbolic_range_eV": 0.0, "absorption_of_a_small_sphere_in_water_um2_per_um3": {"400 to 700 nm": 12, "700 to 1350 nm": 5.9}, "mean_interband_ε2_from_800_to_2500_nm": 24}, "structure": {"cell": {"a": 4.4, "c": 11.474}, "sites": [["Ba", "2a", 0, 0, 0], ["Zn", "2a", 0, 0, 0.3802], ["Ga", "2a", 0, 0, 0.6151], ["Al", "4b", 0, 0.5, 0.2514]], "relaxed_in": "r²SCAN", "starting_structure": "a calculated one from the Open Quantum Materials Database"}, "ground_state": {"method": "r²SCAN", "program": "dft", "energy_above_hull_meV_per_atom": 0, "magnetic_order": "none"}, "notes_on_the_results": {"notes": ["The free electrons' plasma energy is 4.57 eV (5.2 across c and 3.1 along c). The plasmon is given for light polarised across c, where the crystal conducts best. That polarisation's ε₁ first rises through zero at 1.28 eV, but with an ε₂ of 17 that is too damped to count as a plasmon. The lowest zero that is sharp, or has little loss, is the plasmon at 11.80 eV.", "Up to 8 eV, the mean ε₂ of the transitions between bands has a local peak of 27 at 2.1 eV. For light polarised across c, the ε₂ of the transitions between bands is already over 1 at 0.3 eV, the lowest energy that is looked at, so no onset is given. A clear window, in which it stays under 1 just above the plasmon, is looked for only where the plasmon lies under 5 eV.", "At 633 nm, depending on the polarisation, it reflects 56% across c and 54% along c, a contrast of 2 points.", "The absorption of a small sphere of it in water has no strong, clear peak between 0.5 and 5 eV, but rises to 87 μm² per μm³ by 5 eV. The sphere's plasmon needs ε₁ near −3.5 and a small ε₂.", "From 0.66 eV to 1.27 eV, ε₁ is negative for one polarisation and positive for another, and that is the widest of several such stretches. But to count as hyperbolic it has to be larger in size than ε₂ in both, and no such range is 0.05 eV wide. Within that stretch it comes nearest at 1.04 eV, where ε is −9.9 + 19i across c and 9.9 + 27i along c."]}, "run_times": {"this_property": ["r²SCAN single point with independent-particle optics (5 atoms, 512 k-points, 58 bands, k·p interpolation between the k-points): 53 s on 4 vCPUs (AMD EPYC)."]}}